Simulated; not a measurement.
{"material": "rock-salt MgO with 4 Sr for Mg in 16 formula units, with its cations in a quasi-random order, stress-free", "wanted": "its energy against competing phases", "series": ["rock-salt MgO with 4 M for Mg in 16 formula units, with its cations in a quasi-random order, stress-free: M changes", "rock-salt MgO with n times 1 Sr for Mg, with its cations in a quasi-random order, stress-free: the share changes", "rock-salt MO with 4 Sr for M in 16 formula units, with its cations in a quasi-random order, stress-free: M changes"], "method": "Plane-wave PAW DFT in VASP 6.6.1 (a patched build, r10), at 0 K and without spin, in a neutral periodic cell, Mg₁₂Sr₄O₁₆. It has a cutoff of 600 eV, mostly the GW potentials, a correction for Pulay stress, and 16 k-points, moved a quarter of a step off Γ. Its cations' order is the one in that cell whose pair correlations are nearest to a random alloy's. The learned potential PET-MAD searched for distortions from 34 shaken starts, and PBEsol relaxed its lowest 2 minima and went on from the lowest. Each functional relaxed the atoms and the lattice itself, and went on downhill wherever a vibration at Γ was unstable, alone or with a strain, whose stiffness was taken from the learned potential. So only distortions with this cell's period were tried. Each other phase has its own search and relaxations, in a cell and on a k-mesh of its own. HSE06's energies are for the r²SCAN+rVV10 structures, as PBEsol's on a fine k-mesh plus the hybrid's change from it on a coarse one.", "definitions": "A formula unit is that of the undoped host, MgO, with its share of any added or missing atoms. Energies have no zero-point or thermal part, and no surfaces. A cell's framework is the bonds of the cations on Mg's sites, up to 1.3 times each one's mean length. The cell counts as its phase while it keeps most of the ideal framework's bonds, gains few others, and keeps roughly its shape, so it may be tilted, distorted, or rebuilt around a dopant. Coordinations are Hoppe's effective ones. Other compounds of these elements, which weren't tried, may lie lower.", "known_errors": ["Against measurements, where the first method is judged by marks that were set beforehand.", "Whether (Be,Mg)O films grow as rock salt or as wurtzite, in r²SCAN+rVV10, PBEsol, the LDA and HSE06: it's right in 2, 2, 2 and 2 of 2 (mark 100%). That passes.", "No energy of splitting has a check against measurements.", "In four cases, finer k-meshes moved these energies by up to 1.5 meV per formula unit (6% of that difference), and HSE06's by up to 4 meV (1% of that one).", "A doped cell is one arrangement, and not an average over them. So the arrangement, and the cell's shape, can decide the sign of a change, and of a trend with the share.", "The learned potential slightly favours polar forms. Of the first 135 cells that were searched again from another seed, two ended lower, by 1 and 4 meV per formula unit. "], "a_formula_unit_could_split_into": {"rock-salt MgO": 0.75, "rock-salt SrO": 0.25}, "its energy over the compounds into which it could split, in meV per formula unit": {"r²SCAN+rVV10": 431.6, "PBEsol": 368.4, "LDA": 389.2, "HSE06": 417.4, "methods_agree_on_the_sign": "yes"}, "each_phase_in_r²SCAN+rVV10": {"rock-salt": {"space_group": "P1", "a_b_c_A": [4.461, 4.466, 4.539], "volume_per_formula_unit_A3": 22.61, "mean_bond_A_and_coordination": {"Mg": [2.156, 5.4], "Sr": [2.391, 5.8]}, "framework's_bonds": {"ideal": 96, "lost": 0, "new": 0}, "largest_shift_from_an_ideal_site_A": 0.37, "HSE06_gap_eV": 4.89}, "rock-salt MgO": {"space_group": "Fm-3m", "a_b_c_A": [4.187, 4.187, 4.187], "volume_per_formula_unit_A3": 18.35, "mean_bond_A_and_coordination": {"Mg": [2.093, 6.0]}, "framework's_bonds": {"ideal": 48, "lost": 0, "new": 0}, "largest_shift_from_an_ideal_site_A": 0.0, "HSE06_gap_eV": 6.66}, "rock-salt SrO": {"space_group": "Fm-3m", "a_b_c_A": [5.142, 5.142, 5.142], "volume_per_formula_unit_A3": 33.99, "mean_bond_A_and_coordination": {"Sr": [2.571, 6.0]}, "framework's_bonds": {"ideal": 48, "lost": 0, "new": 0}, "largest_shift_from_an_ideal_site_A": 0.0, "HSE06_gap_eV": 4.81}}, "run_times": ["a search with the learned potential PET-MAD, 3 runs (16 to 32 atoms): 26 to 170 s each on 16 vCPUs (AMD EPYC).", "PBEsol relaxation in VASP, 3 runs (32 atoms): 189 to 270 s each on 32 vCPUs (AMD EPYC, Intel Xeon).", "PBEsol forces on displaced atoms in VASP, 8 runs (32 atoms): 509 to 827 s each on 32 vCPUs (AMD EPYC).", "r²SCAN+rVV10 relaxation in VASP, 3 runs (32 atoms): 701 to 1,299 s each on 32 vCPUs (AMD EPYC, Intel Xeon).", "PBEsol permittivity and Born charges by perturbation theory in VASP, 2 runs (32 atoms): 450 to 495 s each on 32 vCPUs (AMD EPYC, Intel Xeon).", "r²SCAN+rVV10 forces on displaced atoms in VASP, 19 runs (32 atoms): 305 to 726 s each on 32 vCPUs (AMD EPYC, Intel Xeon).", "r²SCAN+rVV10 relaxation under constant forces in VASP, 6 runs (32 atoms): 1,100 to 1,445 s each on 32 vCPUs (AMD EPYC, Intel Xeon).", "r²SCAN+rVV10 levels on a fine mesh in VASP (32 atoms): 176 s on 32 vCPUs (Intel Xeon).", "PBEsol relaxation under constant forces in VASP, 2 runs (32 atoms): 348 to 501 s each on 32 vCPUs (AMD EPYC, Intel Xeon).", "PBEsol levels on a fine mesh in VASP, 2 runs (32 atoms): 165 to 166 s each on 32 vCPUs (AMD EPYC).", "LDA relaxation in VASP (32 atoms): 215 s on 32 vCPUs (AMD EPYC).", "LDA forces on displaced atoms in VASP, 3 runs (32 atoms): 109 to 383 s each on 32 vCPUs (AMD EPYC, Intel Xeon).", "LDA permittivity and Born charges by perturbation theory in VASP (32 atoms): 365 s on 32 vCPUs (AMD EPYC).", "LDA relaxation under constant forces in VASP, 2 runs (32 atoms): 314 to 440 s each on 32 vCPUs (AMD EPYC, Intel Xeon).", "LDA levels on a fine mesh in VASP (32 atoms): 109 s on 32 vCPUs (Intel Xeon).", "HSE06 single point in VASP, 3 runs (16 to 32 atoms): 140 to 916 s each on 32 vCPUs (AMD EPYC, Intel Xeon).", "dielectric-dependent hybrid single point in VASP (32 atoms): 988 s on 32 vCPUs (AMD EPYC).", "PBEsol relaxation in VASP, 4 runs (16 atoms): 27 to 211 s each on 16 vCPUs (AMD EPYC, Intel Xeon).", "PBEsol forces on displaced atoms in VASP, 2 runs (16 atoms): 86 to 356 s each on 16 vCPUs (AMD EPYC).", "r²SCAN+rVV10 relaxation in VASP, 2 runs (16 atoms): 439 to 925 s each on 16 vCPUs (AMD EPYC).", "PBEsol permittivity and Born charges by perturbation theory in VASP, 2 runs (16 atoms): 111 to 752 s each on 16 vCPUs (AMD EPYC, Intel Xeon).", "r²SCAN+rVV10 forces on displaced atoms in VASP, 2 runs (16 atoms): 383 to 888 s each on 16 vCPUs (AMD EPYC).", "LDA relaxation in VASP, 2 runs (16 atoms): 36 to 299 s each on 16 vCPUs (AMD EPYC, Intel Xeon).", "LDA forces on displaced atoms in VASP, 2 runs (16 atoms): 42 to 158 s each on 16 vCPUs (AMD EPYC, Intel Xeon).", "PBEsol levels on a fine mesh in VASP, 2 runs (16 atoms): 38 to 141 s each on 16 vCPUs (Intel Xeon)."]}